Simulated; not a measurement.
{"formula": "C12H12CoN2O6V2", "space_group": "P-1", "property": "magnetic ground state among collinear orders", "method": {"name": "r²SCAN+rVV10", "program": "dft", "known_error": "On insulators without a U in our tests, it told rightly whether a magnet has a net moment or is an antiferromagnet in 124 of 135, missed measured ordered moments by 0.4 μB on average, and gave an order to 9 of 22 that really have none. Its competing phases and elements may have used any of our builds. Put on one zero, their energies agreed within 0.13 meV per atom in nine of ten, but about one magnetic run in fifty ended in another state."}, "notes": ["The moments are spins alone, and a site's is that within a sphere whose radius is about 0.4 of its atom's shortest bond.", "A label such as N2 counts that element's sites, in the structure's order.", "Without a U, the gap in r²SCAN+rVV10 of a compound with moments on an open d shell can be several times too narrow."], "caution": "Some of these results are doubtful; see the notes after them.", "structure": {"cell": {"a": 8.235, "b": 8.358, "c": 10.983, "alpha": 93.42, "beta": 93.44, "gamma": 106}, "sites": [["N", "2i", 0.183, 0.4611, 0.2335], ["N", "2i", 0.1901, 0.2251, 0.8839], ["H", "2i", 0.0221, 0.2782, 0.6478], ["H", "2i", -0.004, 0.5584, 0.1618], ["H", "2i", 0.0383, 0.1194, 0.2848], ["H", "2i", 0.0377, 0.9476, 0.0961], ["H", "2i", 0.0384, 0.7055, 0.5981], ["H", "2i", 0.129, 0.9573, 0.4788], ["H", "2i", 0.2524, 0.7229, 0.6418], ["H", "2i", 0.3413, 0.9749, 0.5213], ["H", "2i", 0.3636, 0.3717, 0.323], ["H", "2i", 0.3657, 0.5356, 0.521], ["H", "2i", 0.4195, 0.3831, 0.8481], ["H", "2i", 0.4422, 0.2209, 0.655], ["Co", "2i", 0.1884, 0.3455, 0.0611], ["V", "2i", 0.2629, 0.7423, 0.9865], ["V", "2i", 0.4237, 0.0792, 0.1818], ["C", "2i", 0.0661, 0.0867, 0.8459], ["C", "2i", 0.0672, 0.9908, 0.7392], ["C", "2i", 0.0677, 0.6485, 0.35], ["C", "2i", 0.0766, 0.5567, 0.2432], ["C", "2i", 0.1673, 0.7461, 0.5693], ["C", "2i", 0.1736, 0.6456, 0.4533], ["C", "2i", 0.2035, 0.0361, 0.6668], ["C", "2i", 0.2141, 0.9339, 0.5522], ["C", "2i", 0.2832, 0.4543, 0.3329], ["C", "2i", 0.2823, 0.5445, 0.443], ["C", "2i", 0.3205, 0.2714, 0.8141], ["C", "2i", 0.3316, 0.181, 0.7063], ["O", "2i", 0.0563, 0.72, 0.9645], ["O", "2i", 0.2962, 0.5552, -0.0054], ["O", "2i", 0.3031, 0.1898, 0.1204], ["O", "2i", 0.3415, 0.8629, 0.1263], ["O", "2i", 0.3648, 0.8436, 0.8638], ["O", "2i", 0.4281, 0.1022, 0.3288]], "relaxed_in": "r²SCAN+rVV10", "starting_structure": "a measured one from the Crystallography Open Database"}, "values": {"magnetic_order": "antiferromagnetic", "kind_of_order_is_decided_in_this_method": true, "net_moment_μB_per_formula_unit": 0.0, "site_moments_μB": {"N2": [0.03, -0.03], "Co": [2.45, -2.45], "V2": [0.03, -0.03], "O1": [0.04, -0.04], "O2": [0.04, -0.04], "O3": [0.04, -0.04]}, "list_of_orders": [{"order": "spins opposed in all of the Co–Co pairs at 4.74 Å, all at 5.36 Å, all at 5.79 Å and none at 10.48 Å", "energy_meV_per_magnetic_atom": -7.9}, {"order": "the ground state's order (spins opposed in all of the Co–Co pairs at 4.74 Å, all at 5.36 Å, all at 5.79 Å and all at 10.48 Å)", "energy_meV_per_magnetic_atom": -7.9}, {"order": "spins opposed in all of the Co–Co pairs at 4.74 Å, all at 5.36 Å, none at 5.79 Å and all at 10.48 Å", "energy_meV_per_magnetic_atom": -7.8}, {"order": "spins opposed in all of the Co–Co pairs at 4.74 Å, all at 5.36 Å, none at 5.79 Å and none at 10.48 Å", "energy_meV_per_magnetic_atom": -7.8}, {"order": "parallel spins", "energy_meV_per_magnetic_atom": 0}]}, "ground_state": {"method": "r²SCAN+rVV10", "program": "dft", "energy_above_hull_meV_per_atom": 154}, "notes_on_the_results": {"notes": ["By their coarse meshes of k-points, the list's energies can be several meV off.", "Its volume ends 5% smaller than in the measured structure from which it began.", "Spins are opposed in all of the Co–Co pairs at 4.74 Å and in all at 5.36 Å. The spins form alternating (101) layers, 3.1 Å apart.", "This is the lowest state found from 17 collinear starts. The list's distances and energies, per Co, are from rougher runs with fewer k-points, on the structure relaxed from parallel spins. With the full k-points, and relaxed only where that promised a gain, this state lies 7.9 meV per Co below parallel spins. Relaxing this order promised next to no gain, so its structure is the one to which the parallel start relaxed. The list leaves out further states, from −7.5 up."]}}